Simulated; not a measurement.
{"series": "Reductive elimination of H–NCO from MH2(NCO), in the gas", "what_changes": "the central atom, M", "about": "These values are gathered from the members' own records, and the series may have further members that aren't given here. A pair of members is compared in the methods that have both. The methods disagree on it if two put it in opposite orders, each by more than any stated margin, and it's otherwise too close to tell if one is within that margin. Signs are counted likewise. A percentage is null where the mean size is within the margin. Agreement between methods doesn't show that they're right.", "quantities": [{"quantity": "the reaction's enthalpy at 298 K, in kJ/mol", "methods_and_checks": ["Single points, in Gaussian bases, on PBE0-D3(BJ) structures, with shared vibrational and spin–orbit terms. CCSD(T) is in a triple-zeta basis, with MP2's correction to quadruple zeta. A member may never have been made. The check that follows covers only the members that are marked as within it. On 16 measured enthalpies of reductive elimination (of H2, CH4, SiH4 or a halogen, mostly from groups 13 and 14), ωB97M-V is off by a mean of 11 kJ/mol (3.7%), and passes the marks that were set beforehand."], "members": [{"member": "BH2(NCO)", "note": "The DFT code warned of BH in r²SCAN-D4 (unstable start), so that method's value is less sure.", "ωB97M-V": 458.5, "PBE0-D3(BJ)": 480.9, "r²SCAN-D4": 481.8, "ωB97M(2)": 463.0, "CCSD(T)": 438.3}, {"member": "AlH2(NCO)", "ωB97M-V": 255.0, "PBE0-D3(BJ)": 259.4, "r²SCAN-D4": 279.4, "ωB97M(2)": 257.8, "CCSD(T)": 257.4}, {"member": "GaH2(NCO)", "ωB97M-V": 142.1, "PBE0-D3(BJ)": 148.9, "r²SCAN-D4": 162.5, "ωB97M(2)": 152.1, "CCSD(T)": 144.8}, {"member": "InH2(NCO)", "ωB97M-V": 80.7, "PBE0-D3(BJ)": 76.4, "r²SCAN-D4": 85.9, "ωB97M(2)": 80.6, "CCSD(T)": 69.4}, {"member": "PH2(NCO)", "ωB97M-V": 216.4, "PBE0-D3(BJ)": 206.9, "r²SCAN-D4": 200.5, "ωB97M(2)": 210.5, "CCSD(T)": 199.7}, {"member": "AsH2(NCO)", "ωB97M-V": 133.6, "PBE0-D3(BJ)": 137.6, "r²SCAN-D4": 134.6, "ωB97M(2)": 142.1, "CCSD(T)": 131.3}, {"member": "SbH2(NCO)", "ωB97M-V": 105.4, "PBE0-D3(BJ)": 106.4, "r²SCAN-D4": 103.1, "ωB97M(2)": 111.7, "CCSD(T)": 103.6}, {"member": "BiH2(NCO)", "note": "BiH has a degenerate ground state, whose spin–orbit lowering (about 30 kJ/mol to first order) is treated only roughly, and may be missed in part or wholly. Every method shares that error.", "ωB97M-V": 18.9, "PBE0-D3(BJ)": 22.1, "r²SCAN-D4": 18.7, "ωB97M(2)": 23.6, "CCSD(T)": 19.6}], "agreement": {"margin": 4.0, "all methods": {"on_each_member's_sign": {"agree": 8, "disagree": 0}, "on_each_pair's_order": {"agree": 28, "disagree": 0}}, "PBE0-D3(BJ) against ωB97M-V": {"on_each_member's_sign": {"agree": 8, "disagree": 0}, "on_each_pair's_order": {"agree": 28, "disagree": 0}, "mean_difference": 3.5, "mean_absolute_difference_as_percent_of_the_mean_size": 3.9, "mean_absolute_difference_in_changes_between_members_as_percent_of_their_mean_size": 6.8}, "r²SCAN-D4 against ωB97M-V": {"on_each_member's_sign": {"agree": 8, "disagree": 0}, "on_each_pair's_order": {"agree": 28, "disagree": 0}, "mean_difference": 6.99, "mean_absolute_difference_as_percent_of_the_mean_size": 6.6, "mean_absolute_difference_in_changes_between_members_as_percent_of_their_mean_size": 11.1}, "ωB97M(2) against ωB97M-V": {"on_each_member's_sign": {"agree": 8, "disagree": 0}, "on_each_pair's_order": {"agree": 28, "disagree": 0}, "mean_difference": 3.85, "mean_absolute_difference_as_percent_of_the_mean_size": 3.0, "mean_absolute_difference_in_changes_between_members_as_percent_of_their_mean_size": 3.8}, "CCSD(T) against ωB97M-V": {"on_each_member's_sign": {"agree": 8, "disagree": 0}, "on_each_pair's_order": {"agree": 28, "disagree": 0}, "mean_difference": -5.81, "mean_absolute_difference_as_percent_of_the_mean_size": 4.1, "mean_absolute_difference_in_changes_between_members_as_percent_of_their_mean_size": 6.8}}}, {"quantity": "the saddle point's enthalpy over the separate reactants at 298 K, in kJ/mol", "methods_and_checks": ["Single points, in Gaussian bases, on PBE0-D3(BJ) structures, with shared vibrational and spin–orbit terms. CCSD(T) is in a triple-zeta basis, with MP2's correction to quadruple zeta. A member may never have been made. The check that follows covers only the members that are marked as within it. A check on 9 measured activation energies (of β-hydride elimination from alkyls of B, Al and Ga, and of the decay of SiH4, Si2H6 and GeH4) missed its marks, as only 5 gave a saddle in PBE0. With ωB97M-V added for such saddles, 9 of the same cases give one, and ωB97M-V is off by a mean of 10 kJ/mol (6.3%), and most on Si2H6, whose saddle lies under its products. Its changes between like molecules are 83% off, and too few are clear for a verdict."], "members": [{"member": "GaH2(NCO)", "ωB97M-V": 249.9, "PBE0-D3(BJ)": 233.3, "r²SCAN-D4": 226.1, "ωB97M(2)": 256.2, "CCSD(T)": 248.8}, {"member": "InH2(NCO)", "ωB97M-V": 207.7, "PBE0-D3(BJ)": 185.4, "r²SCAN-D4": 176.2, "ωB97M(2)": 207.6, "CCSD(T)": 197.2}, {"member": "PH2(NCO)", "note": "The saddle is a singlet, and leads to products of that spin or to their complex. Reaching the triplet product needs a change of spin, and a saddle in that spin may lie lower.", "ωB97M-V": 266.0, "PBE0-D3(BJ)": 257.2, "r²SCAN-D4": 253.6, "ωB97M(2)": 269.7, "CCSD(T)": 269.0}, {"member": "AsH2(NCO)", "note": "The saddle is a singlet, and leads to products of that spin or to their complex. Reaching the triplet product needs a change of spin, and a saddle in that spin may lie lower.", "ωB97M-V": 214.3, "PBE0-D3(BJ)": 205.0, "r²SCAN-D4": 200.4, "ωB97M(2)": 218.1, "CCSD(T)": 215.6}, {"member": "SbH2(NCO)", "note": "The saddle is a singlet, and leads to products of that spin or to their complex. Reaching the triplet product needs a change of spin, and a saddle in that spin may lie lower.", "ωB97M-V": 203.6, "PBE0-D3(BJ)": 191.1, "r²SCAN-D4": 186.3, "ωB97M(2)": 204.6, "CCSD(T)": 200.9}, {"member": "BiH2(NCO)", "note": "The saddle is a singlet, and leads to products of that spin or to their complex. Reaching the triplet product needs a change of spin, and a saddle in that spin may lie lower. BiH has a degenerate ground state, whose spin–orbit lowering (about 30 kJ/mol to first order) is treated only roughly, and may be missed in part or wholly. Every method shares that error.", "ωB97M-V": 156.5, "PBE0-D3(BJ)": 145.2, "r²SCAN-D4": 141.8, "ωB97M(2)": 156.5, "CCSD(T)": 153.4}], "agreement": {"margin": 4.0, "all methods": {"on_each_member's_sign": {"agree": 6, "disagree": 0}, "on_each_pair's_order": {"agree": 14, "disagree": 1}}, "PBE0-D3(BJ) against ωB97M-V": {"on_each_member's_sign": {"agree": 6, "disagree": 0}, "on_each_pair's_order": {"agree": 14, "disagree": 1}, "mean_difference": -13.5, "mean_absolute_difference_as_percent_of_the_mean_size": 6.2, "mean_absolute_difference_in_changes_between_members_as_percent_of_their_mean_size": 13.1}, "r²SCAN-D4 against ωB97M-V": {"on_each_member's_sign": {"agree": 6, "disagree": 0}, "on_each_pair's_order": {"agree": 14, "disagree": 1}, "mean_difference": -18.9, "mean_absolute_difference_as_percent_of_the_mean_size": 8.8, "mean_absolute_difference_in_changes_between_members_as_percent_of_their_mean_size": 18.4}, "ωB97M(2) against ωB97M-V": {"on_each_member's_sign": {"agree": 6, "disagree": 0}, "on_each_pair's_order": {"agree": 14, "disagree": 0, "too_close_to_tell": 1}, "mean_difference": 2.45, "mean_absolute_difference_as_percent_of_the_mean_size": 1.1, "mean_absolute_difference_in_changes_between_members_as_percent_of_their_mean_size": 6.7}, "CCSD(T) against ωB97M-V": {"on_each_member's_sign": {"agree": 6, "disagree": 0}, "on_each_pair's_order": {"agree": 14, "disagree": 0, "too_close_to_tell": 1}, "mean_difference": -2.18, "mean_absolute_difference_as_percent_of_the_mean_size": 1.7, "mean_absolute_difference_in_changes_between_members_as_percent_of_their_mean_size": 11.9}}}]}